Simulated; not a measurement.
{"formula": "CH6Br3CaN3", "space_group": "Pnma", "property": "Bader charges", "method": {"name": "r²SCAN+rVV10, with Bader's analysis of the density", "program": "our DFT code", "known_error": "In our tests on over 100 crystals, our DFT code's and VASP's mean charges of an element differed by 0.01 e in the median, and by about 0.3 e at most, in perchlorates, where our DFT code's match a calculation with all the electrons."}, "notes": ["A Bader charge is not an oxidation state: in a salt it's usually smaller, and in an alloy it also counts how the atoms share the space.", "Our own script averages the atoms' charges, and gives any maximum of the density on a bond between two like atoms of a non-metal or metalloid to those atoms.", "The remaining notes are on the crystal's structure and ground state.", "The gap in r²SCAN+rVV10 is typically 20 to 30% too narrow, by our tests."], "caution": "The crystal's structure or ground state is in some doubt; see the notes after the results.", "structure": {"cell": {"a": 7.224, "b": 8.222, "c": 16.093}, "sites": [["Ca", "4c", 0.1141, 0.25, 0.2509], ["C", "4c", 0.2537, 0.25, 0.5604], ["N", "4c", 0.1898, 0.25, 0.6381], ["N", "8d", 0.2863, 0.1099, 0.5219], ["H", "8d", 0.1826, 0.1459, 0.6713], ["H", "8d", 0.2499, 0.0037, 0.5492], ["H", "8d", 0.184, 0.6066, 0.9604], ["Br", "4c", 0.3634, 0.25, 0.1087], ["Br", "8d", 0.1342, 0.5107, 0.8157]], "relaxed_in": "r²SCAN+rVV10", "starting_structure": "a calculated one from the Alexandria database"}, "values": {"mean_charges_e": {"Ca": 1.54, "C": 1.87, "N": -1.3, "H": 0.47, "Br": -0.78}, "mean_basin_volumes_Å3": {"Ca": 13.5, "C": 4.5, "N": 17.9, "H": 3.4, "Br": 42.4}}, "ground_state": {"method": "r²SCAN+rVV10", "program": "our DFT code", "energy_above_hull_meV_per_atom": 24, "magnetic_order": "none"}, "notes_on_the_results": {"notes": ["The basins leave out 8% of the cell, where the density is under 0.001 electrons per bohr³.", "The remaining notes are on the crystal's structure and ground state.", "The crystal's relaxation moved far from the starting structure."]}, "run_times": {"this_property": ["Our DFT code, r²SCAN+rVV10 single point with Bader charges (56 atoms, 48 k-points): 36 s on 16 vCPUs (Intel Xeon)."]}}